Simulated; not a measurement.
{"formula": "CrSeS", "space_group": "P-3m1", "property": "electric field gradients and quadrupole couplings", "method": {"name": "r²SCAN+rVV10", "program": "dft", "known_error": "In our tests on 74 crystals, none a known magnet or with a U, 83 quadrupole couplings lay typically 10% from the measured ones, but small ones can be far off, and in four salts with nearly degenerate d orbitals Fe's Mössbauer splittings were mostly 1.6 to 3 times too large."}, "notes": ["The gradients are for atoms at rest. Vzz is the tensor's principal value of largest size. A coupling is the size of eQVzz/h, for the isotope's tabulated quadrupole moment Q (Stone, IAEA, INDC(NDS)-0833, 2021).", "The gradients are those of the magnetic state, whose order, uneven filling of the orbitals or slight distortion can give a site a gradient or an asymmetry that the structure's symmetry forbids. Where it makes a site's atoms differ, the largest is given. An NQR line leaves out the hyperfine field of that order, which would split it.", "The remaining notes are on the crystal's structure and ground state.", "Without a U, the gap in r²SCAN+rVV10 of a compound with moments on an open d shell can be several times too narrow.", "r²SCAN+rVV10 can choose the wrong magnetic order, or give one to a crystal that really has none."], "caution": "The crystal's structure or ground state is in some doubt; see the notes after the results.", "structure": {"cell": {"a": 3.214, "c": 12.527}, "sites": [["Cr", "2c", 0, 0, 0.2341], ["Se", "2d", "1/3", "2/3", 0.3635], ["S", "2d", "1/3", "2/3", 0.1224]], "relaxed_in": "r²SCAN+rVV10", "starting_structure": "a calculated one from the Open Quantum Materials Database"}, "values": {"sites": {"Cr": {"Vzz_1e21_V_per_m2": -4.39, "asymmetry": 0.78, "isotope": "53Cr", "quadrupole_coupling_size_MHz": 15.9, "highest_NQR_line_MHz": 8.72}, "Se": {"Vzz_1e21_V_per_m2": -13.6, "asymmetry": 0.14}, "S": {"Vzz_1e21_V_per_m2": -5.54, "asymmetry": 0.05, "Vzz_axis": "along c", "isotope": "33S", "quadrupole_coupling_size_MHz": 9.29, "highest_NQR_line_MHz": 4.65}}}, "ground_state": {"method": "r²SCAN+rVV10", "program": "dft", "energy_above_hull_meV_per_atom": 205, "magnetic_order": "antiferromagnetic", "kind_of_order_is_decided_in_this_method": false}, "notes_on_the_results": {"notes": ["Among the atoms of S, Vzz lies along 2 different directions.", "By Löwdin's projections, S's p orbital along the axis of Vzz holds 1.56 electrons, and the two across it 1.42 each on average. These counts move charge from anions to cations, so they compare only between sites with like neighbours, and to about 0.03 electron. In our tests an imbalance of under 0.2 electron followed the gradient poorly.", "The remaining notes are on the crystal's structure and ground state.", "The magnetic order is undecided, since the states that were compared may fill their orbitals differently.", "In its magnetic order, a distortion strains the crystal by up to 0.7% and shifts atoms by up to 0.02 Å, which is averaged out in the structure that is given."]}, "run_times": {"this_property": ["r²SCAN+rVV10 single point with electric field gradients (24 atoms, 144 k-points, spin-polarised): 76 s on 16 vCPUs (AMD EPYC).", "r²SCAN+rVV10 single point (24 atoms, 144 k-points, spin-polarised): 87 s on 16 vCPUs (AMD EPYC).", "Together these used 43 vCPU-minutes."]}}